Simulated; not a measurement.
{"formula": "Ca2Pt4Ga3", "space_group": "Cmce", "property": "optical response and colour of a metal", "method": {"name": "r²SCAN", "program": "dft", "known_error": "In our tests on 21 metals, its reflectance near 633 nm missed the measured one by 4 percentage points in the median, but by 19 to 28 in copper, TiN and AuAl₂, and in an earlier test by 38 in VN."}, "notes": ["The spectrum is that of independent particles, without local fields or spin–orbit coupling. The free electrons' damping isn't calculated, but taken as 0.1 eV. The transitions between bands are smeared by 0.1 eV, and their lifetimes, which would smooth peaks and dips, are left out.", "A reflectance is a flat surface's at normal incidence, and the colour is that of its mirror reflection in daylight. They and ε are means over polarisations. The film is free-standing and has that mean ε, and the sunlight is AM1.5G. The sphere is far smaller than the wavelength, and a value for a range is a mean over photon energy.", "The lowest plasmon is taken as the first energy at which ε₁ rises through zero with an ε₂ under 2, or under 5 if that zero is sharp. The strongest peak of energy loss can lie far higher. Over 8 eV ε₁ often grazes zero, so the plasmon can be many eV wide, and another zero could have counted. Its energy hasn't been tested against measurement."], "values": {"unscreened_plasma_energy_of_free_electrons_eV": 3.67, "least_unscreened_plasma_energy_over_polarisations_eV": 3.61, "polarisation_of_plasmon_and_onset": "none, as they are those of the mean ε", "lowest_plasmon_eV": 13.27, "interband_onset_eV": null, "reflectance_percent": {"450 nm": 47, "550 nm": 56, "633 nm": 60, "650 nm": 61}, "permittivity_at_633_nm": {"ε1": -7.0, "ε2": 15}, "interband_ε2": {"0.5 eV": 86, "0.75 eV": 65, "1 eV": 51, "1.25 eV": 32, "1.5 eV": 24, "2 eV": 15, "3 eV": 11, "5 eV": 5.7}, "plasmonic_quality_−ε1/ε2_at_633_nm": 0.46, "colour_CIELAB": {"L*": 80, "a*": 1, "b*": 8, "C*": 8}, "sunlight_absorbed_by_an_opaque_piece_percent": 37, "daylight_through_a_10_nm_film_percent": 31, "width_of_hyperbolic_range_eV": 0.0, "absorption_of_a_small_sphere_in_water_um2_per_um3": {"400 to 700 nm": 21, "700 to 1350 nm": 4.6}, "mean_interband_ε2_from_800_to_2500_nm": 49}, "structure": {"cell": {"a": 5.669, "b": 15.222, "c": 7.442}, "sites": [["Ca", "8f", 0, 0.1042, 0.4088], ["Pt", "8e", 0.25, 0.4346, 0.25], ["Pt", "8f", 0, 0.1809, 0.0226], ["Ga", "4a", 0, 0, 0], ["Ga", "8e", 0.25, 0.2666, 0.25]], "relaxed_in": "r²SCAN", "starting_structure": "a calculated one from the Alexandria database"}, "ground_state": {"method": "r²SCAN", "program": "dft", "energy_above_hull_meV_per_atom": 6, "magnetic_order": "none"}, "notes_on_the_results": {"notes": ["The free electrons' plasma energy is 3.67 eV (3.6 along a, 3.6 along b and 3.8 along c). The mean ε₁ first rises through zero at 5.09 eV, but with an ε₂ of 5.7 that is too damped to count as a plasmon. The lowest zero that is sharp, or has little loss, is the plasmon at 13.27 eV.", "The mean ε₂ of the transitions between bands is already over 1 at 0.3 eV, the lowest energy that is looked at, so no onset is given. A clear window, in which it stays under 1 just above the plasmon, is looked for only where the plasmon lies under 5 eV.", "At 633 nm, depending on the polarisation, it reflects 55% along a, 61% along b and 65% along c, a contrast of 10 points.", "The absorption of a small sphere of it in water has no strong, clear peak between 0.5 and 5 eV, but rises to 69 μm² per μm³ by 5 eV. The sphere's plasmon needs ε₁ near −3.5 and a small ε₂.", "From 4.44 eV to 5.76 eV, ε₁ is negative for one polarisation and positive for another, and that is the widest of several such stretches. But to count as hyperbolic it has to be larger in size than ε₂ in both, and no such range is 0.05 eV wide. Within that stretch it comes nearest at 5.56 eV, where ε is 0.08 + 5.1i along a, 0.72 + 6.3i along b and −0.65 + 5.5i along c."]}, "run_times": {"this_property": ["r²SCAN single point with independent-particle optics (18 atoms, 192 k-points, 96-point k-mesh for the optics, 287 bands, k·p interpolation between the k-points): 77 s on 16 vCPUs (Intel Xeon)."]}}